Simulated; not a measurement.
{"formula": "K4ZnBi2", "space_group": "C222_1", "property": "Raman spectrum", "method": {"name": "harmonic modes at Γ, from force constants by displacements in r²SCAN+rVV10, and Born charges and Raman tensors by perturbation theory in r²SCAN, with Placzek's formula for a powder's areas at 532 nm and 300 K, off resonance", "program": "The DFT code, with our own scripts for the modes, their symmetries and their areas", "known_error": "In our tests on 40 insulators, half of 110 measured Raman lines were met within 1.4%, and nine in ten within 7%; the line of largest area was the one that is measured strongest in 8 of 10 crystals (whose spectra we took from memory), and no efficiency was set against a measured one."}, "notes": ["Strongest means of largest area. Widths aren't calculated, and a narrow line may stand taller.", "Only a few kinds of bond are examined in naming a mode's motion, so it may also stretch others.", "Polar modes are given at their transverse frequencies, with only the Raman area that is scattered within about 15 cm⁻¹ of those. Their longitudinal and oblique waves scatter at other frequencies, and are left out of the lines, the total and the shares.", "The vibrations are calculated without spin–orbit coupling, which can shift them with such heavy atoms.", "Stability away from Γ wasn't calculated.", "The remaining notes are on the crystal's structure and ground state.", "The ground state's two gaps alone don't show whether spin–orbit coupling has inverted the bands.", "Without spin–orbit coupling, the gap in r²SCAN+rVV10 of a compound of Pb, Bi or Po can be far wider than the real one, as it is in PbTe and Bi₂Te₃.", "With spin–orbit coupling a gap in r²SCAN+rVV10 is usually too narrow, unless the bands are inverted, so it needn't be nearer the real one than the gap without."], "caution": "Some of these results are doubtful; see the notes after them.", "structure": {"cell": {"a": 6.237, "b": 10.455, "c": 17.098}, "sites": [["K", "4a", 0.1148, 0, 0], ["K", "4b", 0, -0.0011, 0.25], ["K", "8c", 0.1035, 0.3352, 0.8954], ["Zn", "4b", 0, 0.3353, 0.25], ["Bi", "8c", 0.1127, 0.326, 0.107]], "relaxed_in": "r²SCAN+rVV10", "starting_structure": "a measured one from the Crystallography Open Database"}, "values": {"lines_allowed_by_symmetry": 39, "strongest_line_cm-1": 78, "strongest_line_percent_of_area": 49, "strongest_line_efficiency_1e-9_per_cm_per_sr": 4300, "total_efficiency_1e-9_per_cm_per_sr": 8700, "lines": [{"frequency_cm-1": 7, "symmetry": "B1", "area_percent_of_strongest": null, "kinetic_energy_and_motion": "Bi 80%, K 20%"}, {"frequency_cm-1": 18, "symmetry": "A", "area_percent_of_strongest": null, "kinetic_energy_and_motion": "Bi 79%, K 21%"}, {"frequency_cm-1": 24, "symmetry": "B1", "area_percent_of_strongest": null, "kinetic_energy_and_motion": "Bi 74%, K 16%"}, {"frequency_cm-1": 26, "symmetry": "B3", "area_percent_of_strongest": null, "kinetic_energy_and_motion": "Bi 89%"}, {"frequency_cm-1": 26, "symmetry": "A", "area_percent_of_strongest": null, "kinetic_energy_and_motion": "Bi 73%, K 17%"}, {"frequency_cm-1": 28, "symmetry": "B2", "area_percent_of_strongest": null, "kinetic_energy_and_motion": "Bi 89%"}, {"frequency_cm-1": 34, "symmetry": "B1", "area_percent_of_strongest": null, "kinetic_energy_and_motion": "K 78%"}, {"frequency_cm-1": 35, "symmetry": "B3", "area_percent_of_strongest": null, "kinetic_energy_and_motion": "Bi 81%"}, {"frequency_cm-1": 48, "symmetry": "B3", "area_percent_of_strongest": null, "kinetic_energy_and_motion": "K 64%, Zn 28%"}, {"frequency_cm-1": 58, "symmetry": "B2", "area_percent_of_strongest": "<1", "kinetic_energy_and_motion": "Zn 45%, K 43%"}, {"frequency_cm-1": 60, "symmetry": "A", "area_percent_of_strongest": 2, "kinetic_energy_and_motion": "Zn 43%, K 40%, Bi 18%"}, {"frequency_cm-1": 61, "symmetry": "B1", "area_percent_of_strongest": 1, "kinetic_energy_and_motion": "K 60%, Zn 20%, Bi 20%"}, {"frequency_cm-1": 67, "symmetry": "B3", "area_percent_of_strongest": "<1", "kinetic_energy_and_motion": "K 91%"}, {"frequency_cm-1": 72, "symmetry": "A", "area_percent_of_strongest": 4, "kinetic_energy_and_motion": "K 84%"}, {"frequency_cm-1": 73, "symmetry": "B3", "area_percent_of_strongest": "<1", "kinetic_energy_and_motion": "K 90%"}, {"frequency_cm-1": 76, "symmetry": "B2", "area_percent_of_strongest": "<1", "kinetic_energy_and_motion": "K 87%"}, {"frequency_cm-1": 78, "symmetry": "A", "area_percent_of_strongest": 100, "kinetic_energy_and_motion": "K 95%"}, {"frequency_cm-1": 79, "symmetry": "B1", "area_percent_of_strongest": "<1", "kinetic_energy_and_motion": "K 86%"}, {"frequency_cm-1": 81, "symmetry": "B2", "area_percent_of_strongest": "<1", "kinetic_energy_and_motion": "K 84%, Bi 16%"}, {"frequency_cm-1": 86, "symmetry": "B1", "area_percent_of_strongest": "<1", "kinetic_energy_and_motion": "K 72%, Zn 15%"}, {"frequency_cm-1": 88, "symmetry": "B3", "area_percent_of_strongest": "<1", "kinetic_energy_and_motion": "K 49%, Zn 40%"}, {"frequency_cm-1": 89, "symmetry": "B2", "area_percent_of_strongest": "<1", "kinetic_energy_and_motion": "K 85%, Bi 15%"}, {"frequency_cm-1": 97, "symmetry": "B1", "area_percent_of_strongest": "<1", "kinetic_energy_and_motion": "K 68%, Zn 31%"}, {"frequency_cm-1": 100, "symmetry": "A", "area_percent_of_strongest": "<1", "kinetic_energy_and_motion": "K 57%, Zn 41%"}, {"frequency_cm-1": 100, "symmetry": "B2", "area_percent_of_strongest": "<1", "kinetic_energy_and_motion": "K 57%, Zn 42%"}, {"frequency_cm-1": 104, "symmetry": "B3", "area_percent_of_strongest": "<1", "kinetic_energy_and_motion": "K 82%, Zn 15%"}, {"frequency_cm-1": 106, "symmetry": "B1", "area_percent_of_strongest": "<1", "kinetic_energy_and_motion": "K 91%"}, {"frequency_cm-1": 109, "symmetry": "A", "area_percent_of_strongest": 89, "kinetic_energy_and_motion": "Bi 88%"}, {"frequency_cm-1": 115, "symmetry": "B2", "area_percent_of_strongest": 1, "kinetic_energy_and_motion": "Bi 56%, K 44%"}, {"frequency_cm-1": 119, "symmetry": "B1", "area_percent_of_strongest": "<1", "kinetic_energy_and_motion": "K 92%"}, {"frequency_cm-1": 119, "symmetry": "B3", "area_percent_of_strongest": "<1", "kinetic_energy_and_motion": "K 91%"}, {"frequency_cm-1": 119, "symmetry": "A", "area_percent_of_strongest": "<1", "kinetic_energy_and_motion": "K 89%"}, {"frequency_cm-1": 121, "symmetry": "B2", "area_percent_of_strongest": 1, "kinetic_energy_and_motion": "K 77%, Bi 22%"}, {"frequency_cm-1": 132, "symmetry": "B2", "area_percent_of_strongest": "<1", "kinetic_energy_and_motion": "K 89%"}, {"frequency_cm-1": 132, "symmetry": "B1", "area_percent_of_strongest": "<1", "kinetic_energy_and_motion": "K 92%"}, {"frequency_cm-1": 132, "symmetry": "B3", "area_percent_of_strongest": "<1", "kinetic_energy_and_motion": "K 93%"}, {"frequency_cm-1": 133, "symmetry": "A", "area_percent_of_strongest": 1, "kinetic_energy_and_motion": "K 87%"}, {"frequency_cm-1": 254, "symmetry": "B1", "area_percent_of_strongest": "<1", "kinetic_energy_and_motion": "Zn 86%; stretches Zn–Bi"}, {"frequency_cm-1": 261, "symmetry": "B3", "area_percent_of_strongest": "<1", "kinetic_energy_and_motion": "Zn 84%, Bi 15%; stretches Zn–Bi"}], "optical_modes_by_where_symmetry_allows_them": {"Raman": "9A", "Raman and infrared": "11B1 + 9B2 + 10B3"}, "mean_electronic_permittivity": 6.43}, "ground_state": {"method": "r²SCAN+rVV10", "program": "dft", "energy_above_hull_meV_per_atom": 0, "magnetic_order": "none"}, "notes_on_the_results": {"notes": ["Its lines under 50 cm⁻¹ aren't counted among the strongest, in the shares or in the efficiencies. They lie close to the laser's own line, and their areas go nearly as the inverse square of an unsure frequency. As calculated, and in percent of the strongest line above 50 cm⁻¹, those areas are 72 at 7, 38 at 18, 5 at 24, 50 at 26, 4 at 26, 53 at 28, under 1 at 34, 4 at 35 and under 1 at 48 cm⁻¹.", "The line at 109 cm⁻¹ is 89% as strong as the strongest, so a small error could make them change places.", "In the vibration at 78 cm⁻¹, with the largest move of an atom taken as 0.1 Å, the first-order changes of length include −0.01 to +0.09 Å for K–Bi (3.49 to 4.06 Å long, and changing most at 3.62).", "For the three strongest lines above 50 cm⁻¹, the sites with at least 15% of the kinetic energy are: K3 (94%) in the A line at 78 cm⁻¹; Bi (88%) in the A line at 109 cm⁻¹; K1 (80%) in the A line at 72 cm⁻¹. An element's sites are numbered in the structure's order.", "With a least direct gap of only 0.89 eV in r²SCAN+rVV10, the Raman strengths are rough, and in our test a gap of 1.2 eV gave ZnO the wrong strongest line. They grow fast as a gap narrows, so any error in the gap shows in them, and a laser of 2.33 eV that is near the real gap, or above it, gives other strengths, by resonance.", "The lowest frequency is too near zero to tell whether the crystal would distort, since for such a vibration a real one under 20 cm⁻¹ can't be told from an imaginary one.", "The polar mode at 7 cm⁻¹ is so soft that a small error in the forces would move it far."]}, "run_times": {"this_property": ["r²SCAN+rVV10 finite-difference Γ-point phonons with their ground state, 2 runs (14 atoms): 4.1 min (42 k-points) and 9.6 min (192 k-points) on 16 vCPUs (Intel Xeon).", "r²SCAN DFPT permittivity and Born charges with their ground state (14 atoms, 42 k-points, 168-point k-mesh for the density and further k-points of its own for the field's response): 2.1 min on 16 vCPUs (AMD EPYC).", "r²SCAN DFPT Raman tensors and χ⁽²⁾ with their ground state (14 atoms, 32 k-points, 324-point k-mesh for the density and further k-points of its own for the field's response): 25 min on 16 vCPUs (Intel Xeon).", "Together these used 11 vCPU-hours."]}}